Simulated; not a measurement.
{"formula": "ZrIrAl", "space_group": "Amm2", "property": "electric field gradients and quadrupole couplings", "method": {"name": "r²SCAN", "program": "dft", "known_error": "These runs use's own PAW data, which differ from the ground state's."}, "notes": ["The gradients are for atoms at rest. Vzz is the tensor's principal value of largest size. A coupling is the size of eQVzz/h, for the isotope's tabulated quadrupole moment Q (Stone, IAEA, INDC(NDS)-0833, 2021). A site's number counts its element's sites in the structure's order.", "Spin–orbit coupling is left out, which can move the gradients at and beside Ir. In our tests it moved some heavy elements' by next to nothing, and Bi's in Bi₂Se₃ by over half."], "caution": "Some of these results are doubtful; see the notes after them.", "structure": {"cell": {"a": 8.22, "b": 5.362, "c": 9.195}, "sites": [["Zr", "4c", 0.1773, 0, 0], ["Zr", "4c", 0.2905, 0, 0.3359], ["Ir", "2a", 0, 0, 0.5046], ["Ir", "2b", 0.5, 0, 0.8411], ["Ir", "4d", 0, 0.2471, 0.255], ["Al", "4c", 0.2454, 0, 0.6769], ["Al", "4e", 0.5, 0.2422, 0.0838]], "relaxed_in": "r²SCAN", "starting_structure": "a calculated one from the Materials Project"}, "values": {"sites": {"Zr1": {"Vzz_1e21_V_per_m2": 5.73, "asymmetry": 0.74, "isotope": "91Zr", "quadrupole_coupling_size_MHz": 24.4, "highest_NQR_line_MHz": 6.73}, "Zr2": {"Vzz_1e21_V_per_m2": -2.88, "asymmetry": 0.81, "isotope": "91Zr", "quadrupole_coupling_size_MHz": 12.3, "highest_NQR_line_MHz": 3.35}, "Ir1": {"Vzz_1e21_V_per_m2": -21.3, "asymmetry": 0.88, "Vzz_axis": "along c", "isotope": "191Ir", "quadrupole_coupling_size_MHz": 420, "highest_NQR_line_MHz": 236}, "Ir2": {"Vzz_1e21_V_per_m2": -15.2, "asymmetry": 0.21, "Vzz_axis": "along a", "isotope": "191Ir", "quadrupole_coupling_size_MHz": 300, "highest_NQR_line_MHz": 151}, "Ir3": {"Vzz_1e21_V_per_m2": -21.2, "asymmetry": 0.53, "Vzz_axis": "at 53° to its shortest bond (to Al)", "isotope": "191Ir", "quadrupole_coupling_size_MHz": 417, "highest_NQR_line_MHz": 218}, "Al1": {"Vzz_1e21_V_per_m2": -1.7, "asymmetry": 0.28, "isotope": "27Al", "quadrupole_coupling_size_MHz": 6.02, "highest_NQR_line_MHz": 1.78}, "Al2": {"Vzz_1e21_V_per_m2": 0.94, "asymmetry": 1.0, "isotope": "27Al", "quadrupole_coupling_size_MHz": 3.35, "highest_NQR_line_MHz": 0.886}}}, "ground_state": {"method": "r²SCAN", "program": "dft", "energy_above_hull_meV_per_atom": 125, "magnetic_order": "none"}, "notes_on_the_results": {"notes": ["By Löwdin's projections in the DFT code, Ir1's d orbitals hold 7.97 electrons, and dxy + dx²−y² − (dxz + dyz)/2 − dz² is +0.12, with z along the axis of Vzz; Ir2's d orbitals hold 8.11 electrons, and dxy + dx²−y² − (dxz + dyz)/2 − dz² is +0.03, with z along the axis of Vzz; Ir3's d orbitals hold 7.98 electrons, and dxy + dx²−y² − (dxz + dyz)/2 − dz² is +0.11, with z along the axis of Vzz. These counts move charge from anions to cations, so they compare only between sites with like neighbours, and to about 0.03 electron. A positive imbalance makes Vzz more positive, but uneven p orbitals, which aren't counted, often outweigh it.", "The gradient at Ir1, Ir2 and Ir3 is less sure than the known error says.", "At Zr1, Zr2, Al1 and Al2, a coarser mesh of k-points may change the gradient by up to a quarter, or by 0.04 × 10²¹ V/m² where it is small.", "Where the asymmetry is near 1, Vzz's sign and axis say little.", "The remaining notes are on the crystal's structure and ground state.", "The crystal lies 125 meV per atom above another structure of this formula, one from Alexandria in space group Pnma."]}, "run_times": {"this_property": ["r²SCAN single point with electric field gradients (12 atoms, 1,008 k-points): 2.6 min on 4 vCPUs (Intel Xeon).", "r²SCAN single point with electric field gradients on a coarser k-mesh as a check (12 atoms, 500 k-points): 2.5 min on 4 vCPUs (Intel Xeon).", "r²SCAN single point (12 atoms, 500 k-points): 21 s on 16 vCPUs (Intel Xeon).", "Together these used 26 vCPU-minutes."]}}